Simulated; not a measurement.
{"formula": "Na3CeBr6", "space_group": "C2", "property": "magnetic ground state among collinear orders", "method": {"name": "r²SCAN+U (U = 1 eV on Ce)", "program": "dft", "known_error": "On oxides and halides of Ce and uranium we have tested it on only two measured magnets, which are too few to give its error."}, "notes": ["The moments are spins alone, and a site's is that within a sphere whose radius is about 0.4 of its atom's shortest bond.", "The electrons with a U may settle in several states, and this is the lowest that a search found in this cell. The moment on Ce is the spin alone, without the orbital moment, which opposes the spin and is usually larger.", "In our tests on UO₂, CeO₂ and CeF₃, the gap in r²SCAN+U was about 1 to 3 eV too narrow (against the measured gaps in Chen and Kaltsoyannis, J. Phys. Chem. C 126, 11426, 2022; Lukens et al., Chemical Science, 2023; and Itoh et al., Journal of Luminescence, 2009)."], "caution": "Some of these results are doubtful; see the notes after them.", "structure": {"cell": {"a": 7.451, "b": 12.82, "c": 7.299, "beta": 110.41}, "sites": [["Na", "2a", 0, 0, 0], ["Na", "2a", 0, 0.3315, 0], ["Na", "2b", 0, 0.8365, 0.5], ["Ce", "2a", 0, 0.6621, 0], ["Br", "4c", 0.2347, 0.8276, 0.2427], ["Br", "4c", 0.2438, 0.6703, 0.7616], ["Br", "4c", 0.2488, 0.4973, 0.2344]], "relaxed_in": "r²SCAN+U (U = 1 eV on Ce)", "starting_structure": "a calculated one, made by putting other elements into a structure from the Materials Project or the Crystallography Open Database and relaxing it with the learned potential PET-OMat"}, "values": {"magnetic_order": "ferromagnetic", "kind_of_order_is_decided_in_this_method": false, "net_moment_μB_per_formula_unit": 1.0, "magnetisation_T": 0.036, "site_moments_μB": {"Ce": 1.01}}, "ground_state": {"method": "r²SCAN+U", "program": "dft", "energy_above_hull_meV_per_atom": 18}, "notes_on_the_results": {"notes": ["The magnetic order is undecided, since the lowest states are too close to rank with confidence. One of them has opposed spins and no net moment, and the values are for another. The spins lie 7.3 Å or more apart and hardly couple, so they would be paramagnetic at all but the lowest temperatures.", "This is the lowest state found from seven collinear starts. With the full k-points, and relaxed only where that promised a gain, the best other state, in which the share of Ce–Ce pairs that are opposed is none at 7.30 Å and all at 7.41 Å, lies within 0.1 meV per Ce of it."]}}